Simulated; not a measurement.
{"formula": "RbCaTiBr6", "space_group": "C2/c", "property": "a calculation that gave no result", "of": {"calculation": "magnetocrystalline anisotropy", "settings": {"functional": "r2SCAN", "self-consistent": false}}, "method": {"name": "magnetocrystalline anisotropy, for the crystal as relaxed in r²SCAN+U+rVV10 (U = 1.4 eV on Ti)", "program": "dft"}, "notes": ["The remaining notes are on the crystal's structure and ground state.", "In our tests on five chlorides and bromides, the gap in r²SCAN with a U was up to 1.5 eV too narrow.", "r²SCAN+U+rVV10 can choose the wrong magnetic order, or give one to a crystal that really has none.", "A U can give moments to a compound with one d electron that really has none, as it does the metal SrVO₃, and VO₂, whose ions really pair.", "With a U, an order of the d orbitals can distort a crystal far more than it really does."], "caution": "The crystal's structure or ground state is in some doubt; see the notes after the results.", "structure": {"cell": {"a": 7.171, "b": 12.302, "c": 14.467, "beta": 90.43}, "sites": [["Rb", "4a", 0, 0, 0], ["Ca", "4e", 0, 0.3324, 0.25], ["Ti", "4e", 0, 0.6681, 0.25], ["Br", "8f", 0.1311, 0.4859, 0.8566], ["Br", "8f", 0.165, 0.1928, 0.8571], ["Br", "8f", 0.2058, 0.1766, 0.3565]], "relaxed_in": "r²SCAN+U+rVV10 (U = 1.4 eV on Ti)", "starting_structure": "a calculated one from the Alexandria database"}, "ground_state": {"method": "r²SCAN+U+rVV10", "program": "dft", "energy_above_hull_meV_per_atom": 35, "magnetic_order": "ferromagnetic", "kind_of_order_is_decided_in_this_method": false}, "notes_on_the_results": {"notes": ["The anisotropy is not settled, since second variation couldn't be solved, and self-consistent runs alone aren't made for an order of so low a symmetry. The finest k-mesh has 30 points, with a smearing of 0.05 eV.", "The remaining notes are on the crystal's structure and ground state.", "The crystal's relaxation began in space group P-31c with 18 atoms in the primitive cell, and didn't keep that symmetry.", "The magnetic order is undecided, since the lowest states are too close to rank with confidence. The spins lie 7.1 Å or more apart and hardly couple, so they would be paramagnetic at all but the lowest temperatures."]}, "run_times": {"this_calculation": ["r²SCAN single point with force-theorem magnetic anisotropy, stopped by an error (18 atoms, 24 k-points, spin-polarised): 94 s on 16 vCPUs (Intel Xeon).", "r²SCAN single point, 2 runs (18 atoms, spin-polarised): 23 s (30 k-points) and 51 s (24 k-points) on 16 vCPUs.", "pymatgen, Ewald sums of magnetic dipoles: 1 s on 4 vCPUs (Intel Xeon).", "Together these used 45 vCPU-minutes."]}}